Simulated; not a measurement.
{"formula": "Zn4SeS3", "space_group": "R3m", "property": "self-trapping of a carrier as a small polaron", "of": {"carrier": "electron"}, "method": {"name": "r²SCAN supercell at one k-point, searched from several distortions in PBEsol, with the carrier's self-interaction avoided by taking its energy from an orbital of the distorted, neutral cell and its forces from a run with a twentieth of it, and corrected for the cell's size", "program": "VASP 6.6.1, with our DFT code for the permittivities, and pydefect 0.10.1 for the correction", "known_error": "In 34 cases in oxides and halides, of which only three were free holes, it agreed with measurement on whether a carrier traps itself."}, "notes": ["A starting distortion around a single atom was calculated for Zn, and for no other element. A lower state may have been missed, since the starting structures covered three of the four sites of Zn.", "Only a few of the crystal's bonds and sites were distorted, so a trap elsewhere isn't ruled out.", "The remaining notes are on the crystal's structure and ground state.", "The gap in r²SCAN is typically 20 to 30% too narrow, by our tests."], "values": {"trapping_energy_eV": 0.0}, "structure": {"cell": {"a": 3.859, "c": 37.837}, "sites": [["Zn", "3a", 0, 0, 0], ["Zn", "3a", 0, 0, 0.2445], ["Zn", "3a", 0, 0, 0.4963], ["Zn", "3a", 0, 0, 0.748], ["Se", "3a", 0, 0, 0.3092], ["S", "3a", 0, 0, 0.0615], ["S", "3a", 0, 0, 0.558], ["S", "3a", 0, 0, 0.8097]], "relaxed_in": "r²SCAN", "starting_structure": "a calculated one from the Alexandria database"}, "ground_state": {"method": "r²SCAN", "program": "our DFT code", "energy_above_hull_meV_per_atom": 10, "magnetic_order": "none"}, "notes_on_the_results": {"notes": ["The supercell has 56 atoms, and its images lie 10.2 Å apart. In that cell, at one mean-value k-point, away from Γ, VASP relaxed four starting distortions with PBEsol, in which none bound the electron, and then the likeliest of them with r²SCAN. In r²SCAN, at that k-point, the undistorted cell's lowest empty orbital is 47% on S, 45% on Zn and 8% on Se, counting only what lies within spheres about the atoms, which would miss much of it if it is s-like.", "No self-trapped electron was found. Held on a single Zn (one with 4 S neighbours), it costs 1.18 eV more than a free electron at the conduction-band bottom, and is on the verge of spreading out. So the trapping energy is given as 0. A large polaron, wider than the cell, isn't ruled out."]}, "run_times": {"this_property": ["Our DFT code, r²SCAN single point (8 atoms, 100 k-points): 6 s on 4 vCPUs (AMD EPYC).", "Our DFT code, r²SCAN DFPT Γ-point phonons, permittivity and Born charges with their ground state (8 atoms, 98 k-points, 392-point k-mesh for the density and further k-points of its own for the field's response): 34 s on 16 vCPUs (AMD EPYC).", "pydefect, finite-size charge corrections: 5 s on 4 vCPUs (AMD EPYC)."]}}